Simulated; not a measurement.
{"formula": "Sr3PuO6", "space_group": "R-3", "property": "orbital make-up of the electronic states", "method": {"name": "r²SCAN+U (U = 1 eV on Pu), with Löwdin's projections of the states", "program": "dft", "known_error": "We haven't tested it with a U on an f shell, and without a U another choice of orbitals often changes a share by 10 to 60% of itself, and typically moves a centre by 0.1 eV, or by 0.3 for an early metal's d and 0.7 for a metal's p."}, "notes": ["The DFT code projects the states on free atoms' orbitals, made orthogonal by Löwdin's method, and our own script averages over energy, so counts and shares are approximate.", "A shell's centre is the mean energy of the middle 80% of its filled states, over all its element's atoms, and its marks are the means around their 10% and 90% points. Its count includes its share of the bonds, so a formally empty shell has one too.", "What a shell has below the lowest energy that is counted, as in the 2s bands of N, O and F, is left out, so its count can be short.", "Energies are from the valence-band top, and states are counted down to −12 eV. A shell may have gaps between its marks, so its centre is a mean and needn't be a level. Weight in a distant band can pull a mark far out, and the centre too.", "The U lowers the filled states of the shell that it acts on and raises the empty ones, so these figures depend on its size.", "In reality the 5f states of Pu are much changed by spin–orbit coupling and by correlation, which are left out, so their figures are only a rough guide.", "The shares of the highest filled and the lowest empty state are means over any states that are degenerate with them. Those within 0.3 eV can differ, since a flatter band nearby can outweigh that state.", "The rest of the states lies in shells that aren't named, such as most elements' outer s, or in no orbital, as between the atoms. Most metals' empty p shells aren't projected on, so their neighbours' counts and shares take in part of that weight.", "The empty d shell of Sr is projected on for the shares, and not for the counts.", "The d shells of Sr and Pu are wide enough to take in part of the neighbours' states, so their weight in the filled states can be too high.", "The remaining notes are on the crystal's structure and ground state.", "With spin–orbit coupling a gap in r²SCAN+U is usually too narrow, so it needn't be nearer the real one than the gap without.", "r²SCAN+U can choose the wrong magnetic order, or give one to a crystal that really has none."], "caution": "The crystal's structure or ground state is in some doubt; see the notes after the results.", "values": {"filled_shells": {"Pu 6d": {"electrons_per_atom": 1.6, "centre_eV": -3.33, "lower_mark_eV": -3.7, "upper_mark_eV": -2.9}, "Pu 5f": {"electrons_per_atom": 4.7, "centre_eV": -2.01, "lower_mark_eV": -2.9, "upper_mark_eV": -0.4}, "O 2p": {"electrons_per_atom": 4.9, "centre_eV": -2.27, "lower_mark_eV": -3.5, "upper_mark_eV": -1.2}}, "shares_within_0.3_eV_of_the_valence_band_top_percent": {"Pu 5f": 55, "O 2p": 38, "Sr 4d": 4, "the rest": 3}, "shares_within_0.3_eV_of_the_conduction_band_bottom_percent": {"Pu 5f": 78, "O 2p": 17, "Sr 4d": 2, "the rest": 3}, "shares_of_the_highest_filled_state_percent": {"Pu 5f": 51, "O 2p": 44, "Sr 4d": 2, "the rest": 3}, "shares_of_the_lowest_empty_state_percent": {"Pu 5f": 78, "O 2p": 16, "Sr 4d": 3, "the rest": 3}, "other_spins_edge_below_the_valence_band_top_eV": 0.96, "other_spins_edge_above_the_conduction_band_bottom_eV": 0.7, "top_and_bottom_have_opposite_spins": false}, "structure": {"cell": {"a": 10.053, "c": 11.86}, "sites": [["Sr", "18f", 0.0379, 0.2677, 0.2102], ["Pu", "3a", 0, 0, 0], ["Pu", "3b", 0, 0, 0.5], ["O", "18f", 0.0255, 0.1743, 0.8927], ["O", "18f", 0.0283, 0.1893, 0.4082]], "relaxed_in": "r²SCAN+U (U = 1 eV on Pu)", "starting_structure": "a calculated one from the Alexandria database"}, "ground_state": {"method": "r²SCAN+U", "program": "dft", "energy_above_hull_meV_per_atom": 0, "magnetic_order": "ferromagnetic", "kind_of_order_is_decided_in_this_method": false}, "notes_on_the_results": {"notes": ["The remaining notes are on the crystal's structure and ground state.", "The ground state's moments on plutonium are the spins alone, without the orbital moments that spin–orbit coupling brings. The real moments on plutonium, and their order, may be quite different, or they may vanish.", "The magnetic order is undecided, since the lowest states are too close to rank with confidence.", "The gap depends on the order: in r²SCAN+U and on the same k-points, another state, with opposed spins and no net moment, has a gap that is 0.09 eV wider.", "An order of the f orbitals shifts atoms by up to 0.01 Å, which is averaged out in the structure that is given.", "The electrons with a U may settle in several states, and this is the lowest that a search found in this cell."]}, "run_times": {"this_property": ["r²SCAN+U single point with density of states, 2 runs (20 atoms, 4×4×4 k-mesh, 8×8×8 k-mesh for the density of states, spin-polarised): 3.5 to 4.4 min each on 16 vCPUs (Intel Xeon).", "Of these, the runs added for the analysis of the shells (methods run: r²SCAN+U) used 56 vCPU-minutes.", "Of these, the runs added for the analysis of the band edges (methods run: r²SCAN+U) used 71 vCPU-minutes.", "A calculation may also rest on runs that weren't added for it."]}}